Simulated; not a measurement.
{"formula": "RbBaTaSe4", "space_group": "P2_1/m", "property": "Bader charges", "method": {"name": "r²SCAN+rVV10, with Bader's analysis of the density", "program": "our DFT code", "known_error": "In our tests on over 100 crystals, our DFT code's and VASP's mean charges of an element differed by 0.01 e in the median, and by about 0.3 e at most, in perchlorates, where our DFT code's match a calculation with all the electrons."}, "notes": ["Sites are numbered by element in the order of the structure's list, and are given only where an element's atoms differ by 0.05 e or more.", "A Bader charge is not an oxidation state: in a salt it's usually smaller, and in an alloy it also counts how the atoms share the space.", "Our own script averages the atoms' charges, and gives any maximum of the density on a bond between two like atoms of a non-metal or metalloid to those atoms.", "The values leave out spin–orbit coupling.", "The remaining notes are on the crystal's structure and ground state.", "The gap in r²SCAN+rVV10 is typically 20 to 30% too narrow, by our tests."], "structure": {"cell": {"a": 7.265, "b": 7.211, "c": 9.499, "beta": 108.5}, "sites": [["Rb", "2e", 0.2022, 0.25, 0.4229], ["Ba", "2e", 0.2743, 0.25, 0.9566], ["Ta", "2e", 0.6955, 0.25, 0.7956], ["Se", "2e", 0.8727, 0.25, 0.0564], ["Se", "2e", 0.906, 0.25, 0.6472], ["Se", "4f", 0.482, 0.5106, 0.7435]], "relaxed_in": "r²SCAN+rVV10", "starting_structure": "a calculated one from the Alexandria database"}, "values": {"mean_charges_e": {"Rb": 0.83, "Ba": 1.47, "Ta": 1.8, "Se": -1.02}, "charges_of_unlike_sites_e": {"Se1": -1.06, "Se2": -1.03, "Se3": -1.0}, "mean_basin_volumes_Å3": {"Rb": 29.2, "Ba": 27.9, "Ta": 15.9, "Se": 40.6}}, "ground_state": {"method": "r²SCAN+rVV10", "program": "our DFT code", "energy_above_hull_meV_per_atom": 0, "magnetic_order": "none"}, "run_times": {"this_property": ["Our DFT code, r²SCAN+rVV10 single point with Bader charges (14 atoms, 80 k-points): 26 s on 16 vCPUs (Intel Xeon)."]}}